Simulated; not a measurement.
{"formula": "Cs4La3PaSe8", "space_group": "R-3m", "property": "electric field gradients and quadrupole couplings", "method": {"name": "r²SCAN+rVV10", "program": "dft", "known_error": "In our tests on 74 crystals, none a known magnet or with a U, 83 quadrupole couplings lay typically 10% from the measured ones, but small ones can be far off, and in four salts with nearly degenerate d orbitals Fe's Mössbauer splittings were mostly 1.6 to 3 times too large."}, "notes": ["The gradients are for atoms at rest. Vzz is the tensor's principal value of largest size. A coupling is the size of eQVzz/h, for the isotope's tabulated quadrupole moment Q (Stone, IAEA, INDC(NDS)-0833, 2021). A site's number counts its element's sites in the structure's order.", "Spin–orbit coupling is left out, which can move the gradients at and beside Pa. In our tests it moved some heavy elements' by next to nothing, and Bi's in Bi₂Se₃ by over half.", "The remaining notes are on the crystal's structure and ground state.", "Few compounds of Pa have been made, so a missing competing phase is likelier than usual.", "A partly filled 5f shell has several states in r²SCAN, and a calculation can end in one that is up to 0.1 eV per atom above the lowest, with another gap and another ranking of the magnetic orders.", "r²SCAN+rVV10 can give a metal moments that are too large, or that the real one lacks, and can choose the wrong order."], "caution": "The crystal's structure or ground state is in some doubt; see the notes after the results.", "values": {"sites": {"Cs1": {"Vzz_1e21_V_per_m2": -10.7, "asymmetry": 0.01, "isotope": "133Cs", "quadrupole_coupling_size_MHz": 0.89, "highest_NQR_line_MHz": 0.191}, "Cs2": {"Vzz_1e21_V_per_m2": -12.2, "asymmetry": 0.14, "isotope": "133Cs", "quadrupole_coupling_size_MHz": 1.01, "highest_NQR_line_MHz": 0.217}, "La": {"Vzz_1e21_V_per_m2": 4.9, "asymmetry": 0.1, "isotope": "139La", "quadrupole_coupling_size_MHz": 24.4, "highest_NQR_line_MHz": 5.23}, "Pa": {"Vzz_1e21_V_per_m2": null}, "Se1": {"Vzz_1e21_V_per_m2": 0.85, "asymmetry": 0.02}, "Se2": {"Vzz_1e21_V_per_m2": 1.02, "asymmetry": 0.76}}}, "structure": {"cell": {"a": 8.815, "c": 24.991}, "sites": [["Cs", "3a", 0, 0, 0], ["Cs", "9e", 0.5, 0, 0], ["La", "9d", 0.5, 0, 0.5], ["Pa", "3b", 0, 0, 0.5], ["Se", "6c", 0, 0, 0.2318], ["Se", "18h", 0.1618, 0.8382, 0.5641]], "relaxed_in": "r²SCAN+rVV10", "starting_structure": "a calculated one from the Alexandria database"}, "ground_state": {"method": "r²SCAN+rVV10", "program": "dft", "energy_above_hull_meV_per_atom": 12, "magnetic_order": "antiferromagnetic", "kind_of_order_is_decided_in_this_method": false}, "notes_on_the_results": {"notes": ["In 10²¹ V/m², Vzz comes out as +8.47 (asymmetry 0.16) at Pa. That isn't given as a value, since the f shell may be partly filled, and this calculation can't be relied on for which of its orbitals are filled.", "Among the atoms of La, Vzz lies along 3 different directions.", "At Cs1, Cs2, Se1 and Se2, a coarser mesh of k-points may change the gradient by up to a quarter, or by 0.04 × 10²¹ V/m² where it is small.", "The gradients are those of the magnetic state, whose order, uneven filling of the orbitals or slight distortion can give a site a gradient or an asymmetry that the structure's symmetry forbids. Where it makes a site's atoms differ, the largest is given. Vzz runs from +0.94 to +1.02 at Se2. An NQR line leaves out the hyperfine field of that order, which would split it.", "The remaining notes are on the crystal's structure and ground state.", "The ground state's moments on protactinium are the spins alone, without the orbital moments that spin–orbit coupling brings. The real moments on protactinium, and their order, may be quite different, or they may vanish.", "The magnetic order is undecided, since the lowest states are too close to rank with confidence.", "The ground state's Fermi level lies about 0.5 eV above a gap of about 2.1 eV, with 4 electrons between them for every 32 atoms. r²SCAN puts the filled 5f levels of protactinium too high and the empty ones too low, which can close a gap."]}, "run_times": {"this_property": ["r²SCAN+rVV10 single point with electric field gradients, 2 runs (32 atoms, spin-polarised): 5.2 min (50 k-points) and 7.0 min (100 k-points) on 16 vCPUs (Intel Xeon)."]}}